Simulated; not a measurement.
{"formula": "RbK2TlF6", "space_group": "P2_1/c", "property": "relaxed structure and formation energy", "method": {"name": "r²SCAN", "program": "our DFT code", "known_error": "On oxides and halides in our tests, it missed measured formation enthalpies by 0.07 eV per atom and volumes by 1% on average. Its competing phases and elements may have used any of our builds. Put on one zero, their energies agreed within 0.13 meV per atom in nine of ten, but about one magnetic run in fifty ended in another state."}, "notes": ["A learned potential took the relaxation's first steps, and DFT finished it. No distortion of lower symmetry was looked for, except any that an order of spins or orbitals brings, so the crystal may be unstable against one.", "The values with spin–orbit coupling rest on a further run, with no atom moved. All the others leave it out. In our tests on six compounds, our DFT code and VASP differed by 0.01 eV per atom on average in the coupling's effect on the formation energy.", "The hull is built from a list of measured and predicted phases of these elements, in the same method. Most of those were relaxed by a learned potential and then loosely by DFT, which in a few left the potential's cell as it was.", "Without spin–orbit coupling, which lowers free atoms of Tl, Pb, Bi and Po, the cohesive energy is too high.", "A label such as F1 counts that element's sites, in the structure's order.", "The formation energy is relative to bcc Rb, bcc K, hcp Tl and F₂ molecules.", "The gap of a halide in r²SCAN is typically 25 to 35% too narrow, by our tests."], "structure": {"cell": {"a": 6.337, "b": 6.763, "c": 10.819, "beta": 123.66}, "sites": [["Rb", "2a", 0, 0, 0], ["K", "4e", 0.2167, 0.0509, 0.7329], ["Tl", "2d", 0.5, 0, 0.5], ["F", "4e", 0.1758, 0.163, 0.4625], ["F", "4e", 0.2448, 0.7444, 0.4039], ["F", "4e", 0.4114, 0.0906, 0.2832]], "relaxed_in": "r²SCAN", "before_relaxation": {"source": "a calculated one from the Alexandria database", "space_group": "P2_1/c", "cell": {"a": 6.452, "b": 6.814, "c": 11.151, "beta": 124.01}, "sites": [["Rb", "2a", 0, 0, 0], ["K", "4e", 0.2217, 0.0477, 0.7336], ["Tl", "2d", 0.5, 0, 0.5], ["F", "4e", 0.1743, 0.1631, 0.4616], ["F", "4e", 0.2512, 0.7398, 0.409], ["F", "4e", 0.4059, 0.0859, 0.2839]]}}, "values": {"formation_energy_eV_per_atom": -2.647, "energy_above_hull_meV_per_atom": 16, "cohesive_energy_eV_per_atom": 3.63, "band_gap_eV": 4.46, "gap_is_direct": false, "least_direct_gap_eV": 4.56, "density_g_per_cm3": 4.15, "volume_Å3_per_atom": 19.29, "magnetic_order": "none", "formation_energy_with_spin_orbit_eV_per_atom": -2.634, "band_gap_with_spin_orbit_eV": 4.44, "least_direct_gap_with_spin_orbit_eV": 4.54, "dimensions_of_bonding": 3, "is_polar": false, "nearest_neighbours_Å": {"Tl–F": 2.16, "K–F": 2.63, "Rb–F": 2.66}, "neighbours": {"Rb": "6 F (2 at 2.66, 2 at 2.78 and 2 at 2.83 Å) [RbF₆ octahedron, angles 76 to 104°]", "K": "7 F (6 at 2.63 to 2.89 and 1 at 3.27 Å) [1 more F at 3.73 Å]", "Tl": "6 F (2 at 2.16, 2 at 2.17 and 2 at 2.20 Å) [TlF₆ octahedron, angles 86 to 94°]", "F1": "1 Tl at 2.16 Å, 3 K (1 at 2.63, 1 at 2.89 and 1 at 3.27 Å) and 1 Rb at 2.66 Å", "F2": "1 Tl at 2.20 Å, 2 K at 2.66 and 2.80 Å and 1 Rb at 2.83 Å", "F3": "1 Tl at 2.17 Å, 2 K at 2.64 Å and 1 Rb at 2.78 Å"}, "shortest_distances_of_other_pairs_Å": {"Rb–K": 3.69, "K–Tl": 3.8}, "lowest_mixture_of_other_formulas": [{"formula": "Rb2KTlF6", "space_group": "P2_1/c", "share_of_atoms": 0.5, "formation_energy_eV_per_atom": -2.663, "structure_is_from": "Alexandria"}, {"formula": "K2TlF5", "space_group": "Pnma", "share_of_atoms": 0.4, "formation_energy_eV_per_atom": -2.596, "structure_is_from": "Alexandria"}, {"formula": "KF", "space_group": "Fm-3m", "share_of_atoms": 0.1, "formation_energy_eV_per_atom": -2.929, "structure_is_from": "the Materials Project"}], "energy_above_that_mixture_meV_per_atom": 16}, "notes_on_the_results": {"notes": ["Another structure of this formula, one from the Materials Project in space group Fm-3m, lies 105 meV per atom above the crystal.", "No moments survive from a start with parallel spins.", "The band gap is indirect, from the zone-boundary point k = (0, 0.5, 0.5) to Γ. The least direct gap lies at Γ. Here k is in the reciprocal axes of the conventional cell."]}, "run_times": {"relaxation_and_ground_state": ["The learned potential PET-MAD, first guess at the structure, which DFT may not use (20 atoms): 12 s on 4 vCPUs (Intel Xeon).", "Our DFT code, r²SCAN single point, 2 runs (20 atoms): 11 s (18 k-points) and 26 s (24 k-points, spin-polarised) on 4 vCPUs (Intel Xeon).", "Our DFT code, r²SCAN single point (20 atoms, 96 k-points): 9 s on 16 vCPUs (Intel Xeon).", "Our DFT code, r²SCAN relaxation (20 atoms, 24 k-points, 5 steps): 7 s on 16 vCPUs (Intel Xeon).", "Our DFT code, r²SCAN single point with band energies, 2 runs (20 atoms, 24 k-points): 12 s (bands at 31 k-points) and 17 s (bands at 79 k-points) on 16 vCPUs (Intel Xeon).", "Our DFT code, r²SCAN+SOC single point with band energies (20 atoms, 18 k-points, bands at 12 k-points): 18 s on 16 vCPUs (Intel Xeon).", "Together these used 20 vCPU-minutes."]}}